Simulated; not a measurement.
{"formula": "B6P", "space_group": "R-3m", "property": "the elastic constants, and the bulk, shear and Young's moduli, in HSE06", "method": {"name": "small strains in HSE06, starting from the crystal as relaxed in HSE06", "program": "dft", "run_in": "HSE06", "as_run": ["The DFT code strained the relaxed crystal in HSE06. Its stresses are corrected for a coarse k-mesh by runs of r²SCAN."], "in_general": "The crystal is relaxed in HSE06, with D3 dispersion if its ground state is in HSE06+D3 or has layers, chains or molecules, and strained slightly along each independent direction, in its magnetic order. Each cell's atoms are relaxed on a coarse k-mesh, and r²SCAN's change of stress on a fine one corrects for that, except in magnetic, correlated or nearly gapless insulators. The moduli are Hill's means at 0 K. The DFT code relaxes the crystal and each strained cell's atoms, and gives the stresses. Our own scripts combine them and fit the constants."}, "notes": ["The DFT code strained the relaxed crystal in HSE06. Its stresses are corrected for a coarse k-mesh by runs of r²SCAN."], "structure": {"cell": {"a": 5.966, "c": 11.794}, "sites": [["B", "18h", 0.1044, 0.8956, 0.3826], ["B", "18h", 0.1554, 0.8446, 0.5284], ["P", "6c", 0, 0, 0.0947]], "relaxed_in": "HSE06", "starting_structure": "a calculated one from the Materials Project"}, "values": {"bulk_modulus_in_HSE06_in_GPa": 212, "shear_modulus_in_HSE06_in_GPa": 205, "Young's_modulus_in_HSE06_in_GPa": 464}, "notes_on_the_results": {"notes": ["Elastic constants in GPa (atoms relaxed under strains of about 1%, x along a and y in the plane of a and b): C₁₁ = 502, C₁₂ = 91.9, C₁₃ = 74.0, C₃₃ = 430, C₄₄ = 211, C₁₄ = −6.8.", "A polycrystal, by Hill's mean: bulk modulus 212 GPa, shear modulus 205 GPa, Young's modulus 464 GPa, Poisson's ratio 0.13.", "Held at HSE06's lattice and not its own, and with its atoms relaxed, r²SCAN gives a bulk modulus of 213 GPa and a shear modulus of 205 GPa."]}, "run_times": {"this_calculation": ["r²SCAN relaxation in a fixed cell for the elastic constants (14 atoms, 175 k-points, 4 steps): 5 s on 4 vCPUs (AMD EPYC).", "r²SCAN relaxation in a fixed cell for the elastic constants, 4 runs (14 atoms, 175 k-points): from 4 s (4 steps) to 5 s (5 steps) on 16 vCPUs (AMD EPYC), summing to 19 s.", "HSE06 relaxation in a fixed cell for the elastic constants, 4 runs (14 atoms, 50 k-points, 2 steps): 5 to 7 s each on 16 vCPUs (AMD EPYC), summing to 24 s.", "r²SCAN single point for the elastic constants, 8 runs (14 atoms): from 3 s (50 k-points) to 5 s (175 k-points) on 4 vCPUs (AMD EPYC), summing to 29 s.", "Together these used 14 vCPU-minutes."]}}